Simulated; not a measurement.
{"formula": "MgIn4S7", "space_group": "P-3m1", "property": "band gap under pressure", "method": {"name": "r²SCAN+rVV10, from cells of slightly less and more volume with the shape and atoms relaxed, at 0 K", "program": "dft", "known_error": "In our tests of r²SCAN on nine mostly stiff crystals without moments, the gap's dE/d ln V was on average 1.0 eV from the measured one and its dE/dP 7 meV per GPa, though a soft crystal's error per GPa can be many times that."}, "notes": ["Its molecules, chains or layers are only weakly bound to one another, so the modulus, and any slope per GPa, is rough.", "The remaining notes are on the crystal's structure and ground state.", "The gap in r²SCAN+rVV10 is typically 20 to 30% too narrow, by our tests."], "caution": "Some of these results are doubtful; see the notes after them.", "values": {"gap_slope_with_pressure_meV_per_GPa": -97.7, "gap_slope_with_log_volume_eV": 3.46, "least_direct_gap_slope_with_log_volume_eV": -0.18, "hydrostatic_bulk_modulus_GPa": 35.4}, "structure": {"cell": {"a": 3.783, "c": 20.984}, "sites": [["Mg", "1a", 0, 0, 0], ["In", "2d", "1/3", "2/3", 0.1555], ["In", "2d", "1/3", "2/3", 0.4152], ["S", "1b", 0, 0, 0.5], ["S", "2c", 0, 0, 0.214], ["S", "2d", "1/3", "2/3", 0.6435], ["S", "2d", "1/3", "2/3", 0.9305]], "relaxed_in": "r²SCAN+rVV10", "starting_structure": "a calculated one from the Alexandria database"}, "ground_state": {"method": "r²SCAN+rVV10", "program": "dft", "energy_above_hull_meV_per_atom": 48, "band_gap_eV": 1.21, "magnetic_order": "none"}, "notes_on_the_results": {"notes": ["With 2% less and more volume (steps of 0.02 in ln V), and the shape and atoms relaxed, the pressure changes by +0.81 and −0.61 GPa, which is a bulk modulus of 35.4 GPa. Each 1% of volume changes a by 0.13% and c by 0.74%.", "The r²SCAN+rVV10 gap changes by −72 meV when squeezed and by +67 meV when stretched, so dE/d ln V is 3.46 eV and dE/dP is −97.7 meV per GPa.", "The least direct gap changes by +4 meV when squeezed and by −3 meV when stretched, so its dE/d ln V is −0.18 eV and its dE/dP is 5.0 meV per GPa.", "A slope of under 1 eV in the volume is within the method's error, so even its sign is unsure."]}, "run_times": {"this_property": ["r²SCAN+rVV10 relaxation in a fixed cell, 5 runs (12 atoms, 200 k-points): from 6 s (3 steps) to 14 s (5 steps) on 16 vCPUs, summing to 46 s.", "r²SCAN+rVV10 single point with band energies, 3 runs (12 atoms, 36 k-points, bands at 28 k-points): 8 to 9 s each on 4 vCPUs (AMD EPYC), summing to 25 s.", "Together these used 14 vCPU-minutes."]}}